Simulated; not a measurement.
{"formula": "YSc2MgGa4", "space_group": "R-3m", "property": "relaxed structure and formation energy", "method": {"name": "r²SCAN", "program": "dft", "known_error": "On alloys and other crystals with few anions or none in our tests, it missed measured formation enthalpies by 0.05 eV per atom and volumes by 1.5% on average. Its competing phases and elements may have used any of our builds. Put on one zero, their energies agreed within 0.13 meV per atom in nine of ten, but about one magnetic run in fifty ended in another state."}, "notes": ["The hull is built from a list of measured and predicted phases of these elements, in the same method. Most of those were relaxed by a learned potential and then loosely by DFT, which in a few left the potential's cell as it was.", "In our tests the cohesive energies of 22 transition metals missed by 0.4 eV per atom on average, and a compound carries its elements' errors in proportion.", "The states at the Fermi level are averaged over about 0.1 eV.", "A label such as Ga1 counts that element's sites, in the structure's order.", "Our list of phases has no other structure of this formula, so none was compared."], "structure": {"cell": {"a": 4.756, "c": 24.196}, "sites": [["Y", "3a", 0, 0, 0], ["Sc", "6c", 0, 0, 0.2434], ["Mg", "3b", 0, 0, 0.5], ["Ga", "6c", 0, 0, 0.1255], ["Ga", "6c", 0, 0, 0.3786]], "relaxed_in": "r²SCAN", "before_relaxation": {"source": "a calculated one from the Alexandria database", "space_group": "R-3m", "cell": {"a": 4.785, "c": 24.266}, "sites": [["Y", "3a", 0, 0, 0], ["Sc", "6c", 0, 0, 0.2436], ["Mg", "3b", 0, 0, 0.5], ["Ga", "6c", 0, 0, 0.1253], ["Ga", "6c", 0, 0, 0.3782]]}}, "values": {"formation_energy_eV_per_atom": -0.508, "energy_above_hull_meV_per_atom": 138, "cohesive_energy_eV_per_atom": 3.66, "band_gap_eV": 0.0, "states_at_fermi_level_per_eV_per_atom": 0.5, "unenhanced_sommerfeld_coefficient_mJ_per_K2_per_mol_of_atoms": 1.18, "density_g_per_cm3": 5.07, "volume_Å3_per_atom": 19.75, "magnetic_order": "none", "dimensions_of_bonding": 3, "is_polar": false, "nearest_neighbours_Å": {"Sc–Ga": 2.85, "Mg–Ga": 2.92, "Y–Ga": 2.96}, "neighbours": {"Y": "8 Ga (6 at 2.96 and 2 at 3.04 Å) and 6 Sc at 3.50 Å", "Sc": "8 Ga at 2.85 to 3.27 Å, 3 Mg at 3.31 Å and 3 Y at 3.50 Å", "Mg": "8 Ga (6 at 2.92 and 2 at 2.94 Å) and 6 Sc at 3.31 Å", "Ga1": "4 Sc (1 at 2.85 and 3 at 2.88 Å), 3 Mg at 2.92 Å and 1 Y at 3.04 Å", "Ga2": "1 Mg at 2.94 Å, 4 Sc (3 at 2.95 and 1 at 3.27 Å) and 3 Y at 2.96 Å"}, "shortest_distances_of_other_pairs_Å": {"Ga–Ga": 3.36}, "lowest_mixture_of_other_formulas": [{"formula": "Sc2MgGa2", "space_group": "P4/mbm", "share_of_atoms": 0.625, "formation_energy_eV_per_atom": -0.57, "structure_is_from": "the Materials Project"}, {"formula": "YGa2", "space_group": "P6/mmm", "share_of_atoms": 0.375, "formation_energy_eV_per_atom": -0.773, "structure_is_from": "the Materials Project"}], "energy_above_that_mixture_meV_per_atom": 138}, "notes_on_the_results": {"notes": ["DFT reaches this structure both by itself and after a learned potential has taken the relaxation's first steps. No distortion of lower symmetry was looked for, except any that an order of spins or orbitals brings, so the crystal may be unstable against one.", "The formation energy is relative to hcp Y (ferromagnetic in r²SCAN, unlike the real metal; the moments lower that metal by about 40 meV per Y atom), hcp Sc (ferromagnetic in r²SCAN, unlike the real metal; the moments lower that metal by about 40 meV per Sc atom), hcp Mg and α-Ga.", "No lower state came from starting with parallel or opposed spins."]}, "run_times": {"relaxation_and_ground_state": ["The learned potential PET-MAD, first guess at the structure, which DFT may not use (8 atoms): 15 s on 4 vCPUs (AMD EPYC).", "r²SCAN single point, 11 runs: from 8 s (8 atoms, 64 k-points, spin-polarised) to 52 s (16 atoms, 121 k-points, spin-polarised, light settings) on 4 vCPUs (Intel Xeon), summing to 4.6 min.", "r²SCAN single point, 2 runs (16 atoms, 128 k-points, spin-polarised, light settings): 18 to 20 s each on 16 vCPUs (Intel Xeon).", "r²SCAN relaxation, 2 runs (8 atoms): 16 s (108 k-points, 4 steps) and 45 s (256 k-points, 7 steps) on 4 vCPUs (Intel Xeon).", "r²SCAN single point with band energies (8 atoms, 256 k-points, bands at 154 k-points): 11 s on 16 vCPUs (Intel Xeon).", "Together these used 36 vCPU-minutes."]}}